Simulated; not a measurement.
{"formula": "Na4RuN3", "space_group": "Cc", "property": "relaxed structure and formation energy", "method": {"name": "r²SCAN", "program": "dft", "known_error": "On compounds other than oxides and halides in our tests, it missed measured formation enthalpies by 0.06 eV per atom and volumes by 1.6% on average. Its competing phases and elements may have used any of our builds. Put on one zero, their energies agreed within 0.13 meV per atom in nine of ten, but about one magnetic run in fifty ended in another state."}, "notes": ["A learned potential took the relaxation's first steps, and DFT finished it. No distortion of lower symmetry was looked for, except any that an order of spins or orbitals brings, so the crystal may be unstable against one.", "The hull is built from a list of measured and predicted phases of these elements, in the same method. Most of those were relaxed by a learned potential and then loosely by DFT, which in a few left the potential's cell as it was.", "In our tests the cohesive energies of 22 transition metals missed by 0.4 eV per atom on average, and a compound carries its elements' errors in proportion.", "A label such as Na1 counts that element's sites, in the structure's order.", "The formation energy is relative to bcc Na, hcp Ru and N₂ molecules.", "Our list of phases has no other structure of this formula, so none was compared.", "The calculation leaves out spin–orbit coupling, which is strong on Ru, and can change or remove the moments, and with them the order and any gap.", "r²SCAN can choose the wrong magnetic order, or give one to a crystal that really has none."], "caution": "Some of these results are doubtful; see the notes after them.", "values": {"formation_energy_eV_per_atom": -0.135, "energy_above_hull_meV_per_atom": 0, "cohesive_energy_eV_per_atom": 3.26, "band_gap_eV": 0.59, "gap_is_direct": false, "least_direct_gap_eV": 0.66, "density_g_per_cm3": 3.06, "volume_Å3_per_atom": 15.94, "magnetic_order": "antiferromagnetic", "kind_of_order_is_decided_in_this_method": true, "net_moment_μB_per_formula_unit": 0.0, "dimensions_of_bonding": 3, "is_polar": true, "nearest_neighbours_Å": {"Ru–N": 1.77, "Na–N": 2.33}, "neighbours": {"Na1": "4 N at 2.37 to 2.73 Å [NaN₄, with angles of 85, 100, 101 and 129°]", "Na2": "4 N (3 at 2.42 to 2.51 and 1 at 2.85 Å) [NaN₄, with angles of 81 to 134°]", "Na3": "4 N at 2.42 to 2.51 Å [NaN₄, with angles of 74 to 136°]", "Na4": "3 N (1 at 2.33 and 2 at 2.40 Å) [NaN₃, with angles of 109, 115 and 118°]", "Ru": "3 N (1 at 1.77, 1 at 1.78 and 1 at 1.84 Å) [RuN₃ trigonal plane]", "N1 and N2": "1 Ru at 1.77 to 1.84 Å and 5 Na at 2.37 to 2.73 Å", "N3": "1 Ru at 1.78 Å and 5 Na (4 at 2.33 to 2.51 and 1 at 2.85 Å)"}, "shortest_distances_of_other_pairs_Å": {"Na–Na": 3.01, "Na–Ru": 3.02}, "lowest_mixture_of_other_formulas": [{"formula": "NaN2", "space_group": "P4/mmm", "share_of_atoms": 0.375, "formation_energy_eV_per_atom": -0.142, "structure_is_from": "OQMD"}, {"formula": "NaRuN", "space_group": "Pnma", "share_of_atoms": 0.375, "formation_energy_eV_per_atom": -0.079, "structure_is_by_analogy": true}, {"formula": "Na", "share_of_atoms": 0.25}], "energy_above_that_mixture_meV_per_atom": -52}, "structure": {"cell": {"a": 10.839, "b": 5.959, "c": 8.662, "beta": 114.22}, "sites": [["Na", "4a", 0, 0.1526, 0], ["Na", "4a", 0.0783, 0.3087, 0.678], ["Na", "4a", 0.1921, 0.1678, 0.4074], ["Na", "4a", 0.279, 0.3274, 0.0711], ["Ru", "4a", 0.4074, 0.1541, 0.79], ["N", "4a", 0.0623, 0.4982, 0.9166], ["N", "4a", 0.2496, 0.0159, 0.6961], ["N", "4a", 0.4471, 0.4279, 0.7417]], "relaxed_in": "r²SCAN", "before_relaxation": {"source": "a guess, made by putting other elements into another crystal's structure, and relaxing or resizing it with learned potentials", "space_group": "Cc", "cell": {"a": 10.89, "b": 6.047, "c": 8.619, "beta": 115.37}, "sites": [["Na", "4a", 0, 0.1379, 0], ["Na", "4a", 0.0788, 0.3135, 0.6826], ["Na", "4a", 0.1927, 0.1778, 0.4122], ["Na", "4a", 0.2768, 0.3224, 0.0765], ["Ru", "4a", 0.4046, 0.1479, 0.8021], ["N", "4a", 0.0557, 0.4898, 0.92], ["N", "4a", 0.2414, 0.0163, 0.6962], ["N", "4a", 0.4336, 0.4123, 0.7346]]}}, "notes_on_the_results": {"notes": ["Through its 3 to 4 N, each Na shares edges with 1 to 5 Na and 0 to 1 Ru, and corners with 6 to 10 Na (Na–N–Na 73 to 173°) and 2 to 4 Ru. Through its 3 N, Ru shares an edge with 1 Na, and corners with 13 Na.", "The band gap is indirect, from the zone-boundary point k = (0.5, 0.5, 0) to Γ. The least direct gap lies at a point near k = (0.26, 0.46, 0.3). Here k is in the reciprocal axes of the conventional cell.", "Without a U, the gap in r²SCAN of a compound with moments on an open d shell can be several times too narrow."]}, "run_times": {"relaxation_and_ground_state": ["The learned potential PET-MAD, first guess at the structure, which DFT may not use (16 atoms): 14 s on 4 vCPUs (AMD EPYC).", "r²SCAN single point, 2 runs (16 atoms): 7 s (72 k-points, light settings) and 18 s (45 k-points, spin-polarised) on 4 vCPUs (AMD EPYC).", "r²SCAN single point, 17 runs (spin-polarised): from 7 s (16 atoms, 72 k-points, light settings) to 44 s (32 atoms, 50 k-points, light settings) on 16 vCPUs, summing to 6.2 min.", "r²SCAN relaxation (16 atoms, 72 k-points, spin-polarised, 8 steps): 50 s on 16 vCPUs (Intel Xeon).", "r²SCAN single point with band energies, 2 runs (16 atoms, 189 k-points, spin-polarised): 37 s (bands at 276 k-points) and 54 s (bands at 55 k-points) on 16 vCPUs.", "Together these used 2.3 vCPU-hours."]}}